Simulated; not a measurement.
{"formula": "C2H6O6S2Zn", "space_group": "Cc", "property": "refractive index and optical absorption", "method": {"name": "r²SCAN+rVV10 by independent particles, moved to HSE06's gap, without excitons, local fields, phonons or spin–orbit coupling", "program": "dft", "known_error": "In our tests on 54 crystals with direct gaps over 1.2 eV, it missed the refractive index measured below the gap by 3% on average, while Abbe numbers were about a quarter too high, and absorption near the edge was often only half the measured."}, "notes": ["The remaining notes are on the crystal's structure and ground state.", "The gap in r²SCAN+rVV10 is typically 20 to 30% too narrow, by our tests."], "structure": {"cell": {"a": 8.193, "b": 10.622, "c": 8.871, "beta": 117.08}, "sites": [["Zn", "4a", -0.0057, 0.1436, -0.003], ["H", "4a", 0.0808, 0.1627, 0.5879], ["H", "4a", 0.0684, 0.4407, 0.846], ["H", "4a", 0.0736, 0.4454, 0.6467], ["H", "4a", 0.2385, 0.2371, 0.7817], ["H", "4a", 0.3801, 0.4506, 0.7863], ["H", "4a", 0.3568, 0.3073, 0.1706], ["C", "4a", 0.1228, 0.1726, 0.7228], ["C", "4a", 0.1345, 0.4825, 0.7755], ["O", "4a", 0.0342, 0.0631, 0.2198], ["O", "4a", 0.1202, 0.3088, 0.1116], ["O", "4a", 0.2062, 0.0441, 0.994], ["O", "4a", 0.2355, 0.3017, 0.4255], ["O", "4a", 0.3242, 0.4644, 0.8637], ["O", "4a", 0.4813, 0.2877, 0.2593], ["S", "4a", 0.0795, 0.3477, 0.2595], ["S", "4a", 0.2058, 0.0179, 0.8247]], "relaxed_in": "r²SCAN+rVV10", "starting_structure": "a measured one from the Crystallography Open Database"}, "values": {"refractive_index_at_long_wavelengths": 1.69, "electronic_permittivity": 2.86, "refractive_index_at_589_nm": 1.71, "refractive_index_at_589_nm_by_polarisation": {"at 3° from a": 1.69, "along b": 1.71, "nearly perpendicular to the ab plane": 1.73}, "birefringence_at_long_wavelengths": 0.039, "birefringence_at_589_nm": 0.042, "abbe_number": 50, "onset_of_direct_absorption_at_1_per_μm_eV": 5.6, "onset_above_band_gap_eV": 0.14, "onset_of_direct_absorption_at_10_per_μm_eV": 6.31, "direct_absorption_at_589_nm_per_μm": 0, "efficiency_of_an_ideal_solar_cell_0.5_μm_thick_by_direct_absorption_percent": 0.0}, "ground_state": {"method": "r²SCAN+rVV10", "program": "dft", "energy_above_hull_meV_per_atom": 247, "magnetic_order": "none"}, "notes_on_the_results": {"notes": ["Every transition is moved up by 1.18 eV, which makes the least direct gap 5.50 eV, as in HSE06. The band gap in HSE06 is 5.46 eV, and without phonons nothing is absorbed between the two.", "The transition across r²SCAN+rVV10's least direct gap, at Γ, is forbidden or nearly so: its Kane energy 2|p|²/m is under 0.01 eV. The first transition at that point whose mean Kane energy is 1 eV or more lies 2.34 eV higher.", "Some polarisation reaches 1 per μm at 5.55 eV, and at 5.93 eV all of them do, a spread of 0.38 eV. The first polarisation lies at 3° from a and the last nearly perpendicular to the ab plane, 87° apart.", "Up to 13 eV, the mean ε₂, smoothed by 0.1 eV, has peaks of 1.1 at 6.5 eV and 2.6 at 8.3 eV.", "The onsets share the error of HSE06's gap. In our tests on crystals other than halides to which it gave 4 to 6 eV, HSE06 missed 14 measured band gaps by 0.4 eV on average, nearly always too narrow, and 28 edges of absorption by as much, either way."]}, "run_times": {"this_property": ["HSE06 single point with band energies (34 atoms, 20 k-points, bands at 3 k-points): 31 s on 16 vCPUs (AMD EPYC).", "r²SCAN+rVV10 single point with independent-particle optics (34 atoms, 63 k-points, 157 bands, k·p interpolation between the k-points): 43 s on 16 vCPUs (AMD EPYC).", "r²SCAN+rVV10 single point with independent-particle optics (34 atoms, 63 k-points, 1 k-point for the optics, 52 empty bands): 35 s on 16 vCPUs (AMD EPYC).", "Together these used 29 vCPU-minutes."]}}